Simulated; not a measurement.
{"material": "amorphous Si₀.₉Mg₀.₁O₁.₉ on monolayer MoS₂", "family": "amorphous insulators on monolayer channels", "design": {"channel": "MoS2", "host": "Si", "guest": "Mg", "share": 0.1, "nitrogen": 0}, "what": "one periodic stack of amorphous Si₀.₉Mg₀.₁O₁.₉ and monolayer MoS₂, with two interfaces", "formula": "Mg4Mo12H8O88S24Si40", "method": "A stack is periodic, with one perfect trigonal prismatic sheet of 12 formula units between the two faces of a film of the insulator. The film was melted and quenched alone by the learned potential PET-MAD, with every mass set to 25 u, and four hydrogens on each face, which extra anions balance (two H₂O in an oxide). Restraints kept it within 21 Å, the anions apart, and each hydrogen on an anion near its face. That potential, with D3's dispersion, laid the sheet on the film and set the stack's height. Then r²SCAN+rVV10 relaxed its atoms for up to about eight steps at Γ, and r²SCAN at one other k-point lined up the sheet and the film's middle by the potentials at their atoms. The insulator's edges are medians over 6 cells of the glass alone, which PET-MAD quenched and r²SCAN relaxed. They are from PBE0 with 1/ε∞ of exact exchange, in one snapshot of PET-MAD's zero-point and 300 K vibrations. The sheet is cut from the 2H crystal, as r²SCAN+rVV10 relaxes that. Its edges are the free sheet's in HSE06, each moved as spin–orbit coupling moves r²SCAN's. The code is our DFT code, but for the crystal, the spin–orbit shifts and the glass's ε∞, which are VASP's.", "check_against_measurements": {"summary": "This method failed its check, against 20 barriers for holes by photoemission on MoS₂ and WS₂ of one or more layers. A change of insulator was 1.31 eV off (root mean square), where 0.5 was allowed and predicting no change gives 1.28. The values were 1.0 eV off, and the worst, one each of TiO₂ and ZnO, 2.5 eV. Three changes of channel on silica were 0.95 eV off, against 0.57. Six conduction edges by internal photoemission were from 0.4 eV too low to 1.4 eV too high. These figures are from before hydrogen was tethered to the anions in the melt. The channel's gap, which the barrier for electrons subtracts, is unchecked, as are the density, the permittivity and the bonds.", "properties": {}}, "caveats": ["The barriers rest on the dipoles of the film's faces, which the potential and the assumed amount of hydrogen set, and the standard errors leave that out. The potential feels no long-range field, and nothing keeps a film unpolarised. So a stack's barriers are for the film's middle, between faces whose own can differ by 2 eV. An insulator that is grown on a sheet may meet it quite differently, and its screening of the sheet's gap isn't included.", "A stack has a gap if r²SCAN gives it over 0.3 eV at its one k-point. The others are averaged in, and the mean is unsound if they are the majority.", "By our own rule, a cell is partly crystallised if its cations' strongest Bragg peak is over half a perfect crystal's. Glassy ones have 0.15 to 0.4 of it, and some lie between.", "The hybrid's gaps of these glasses can miss those of real films by about 2 eV either way. Silica's is 9.9 eV against a measured 8.9 (Afanas'ev and Stesmans, 2000).", "The quick quench leaves defects in some films, such as molecules of water, or silicon with under four anions."], "against_photoemission": "This very pair wasn't compared. In the check's SiO₂ on monolayer MoS₂, the insulator's conduction edge over the channel's valence edge is 1.41 eV above one group's measured value. In the check's SiO₂ on multilayer MoS₂, the insulator's conduction edge over the channel's valence edge is 0.97 eV above one group's measured value. This design may miss by another amount.", "this_stack": {"electron_barrier_ev": 3.551, "hole_barrier_ev": 3.221, "r2scan_gap_at_one_k_point_ev": 1.499}, "mean_of_all_stacks": {"electron_barrier_ev": 2.899, "hole_barrier_ev": 3.879, "percent_with_a_gap": 100.0}, "partly_crystallised": false, "strongest_bragg_peak_of_the_cations": 0.199, "closest_pair_across_without_hydrogen": {"atoms": "S–Mg", "angstrom": 2.71}, "hydrogens_on_no_anion": 0, "oxygens_with_two_or_more_hydrogens": 1, "silicons_with_under_four_anions": 0, "quench_ps": 13.8, "structure_from_learned_potential": {"lattice_angstrom": [[11.0, 0.0, 0.0], [-5.5, 9.526, 0.0], [0.0, 0.0, 26.399]], "sites_fractional": [["Mo", 0.1728, 0.6799, 0.0476], ["S", 0.8384, 0.3483, 0.9884], ["S", 0.839, 0.3465, 0.1061], ["Mo", 0.3399, 0.0125, 0.0461], ["S", 0.0062, 0.6803, 0.989], ["S", 0.0067, 0.6801, 0.1068], ["Mo", 0.1734, 0.1797, 0.047], ["S", 0.8392, 0.8462, 0.9896], ["S", 0.8422, 0.8485, 0.1075], ["Mo", 0.3395, 0.5136, 0.0471], ["S", 0.005, 0.1766, 0.9895], ["S", 0.0063, 0.182, 0.1057], ["Mo", 0.5064, 0.8461, 0.0471], ["S", 0.1741, 0.5147, 0.9887], ["S", 0.1727, 0.5128, 0.1063], ["Mo", 0.5058, 0.3466, 0.0468], ["S", 0.172, 0.0121, 0.9879], ["S", 0.1758, 0.014, 0.1054], ["Mo", 0.6727, 0.6794, 0.0485], ["S", 0.339, 0.3468, 0.9878], ["S", 0.3384, 0.348, 0.105], ["Mo", 0.8383, 0.0129, 0.0481], ["S", 0.507, 0.6788, 0.989], ["S", 0.5052, 0.6797, 0.1066], ["Mo", 0.673, 0.18, 0.0468], ["S", 0.339, 0.8446, 0.9879], ["S", 0.3403, 0.8477, 0.1059], ["Mo", 0.8396, 0.5138, 0.0477], ["S", 0.5067, 0.1804, 0.9875], ["S", 0.5063, 0.1794, 0.1051], ["Mo", 0.0074, 0.8466, 0.0478], ["S", 0.6737, 0.5147, 0.9888], ["S", 0.6718, 0.5116, 0.1066], ["Mo", 0.0057, 0.3472, 0.0471], ["S", 0.6736, 0.0132, 0.9884], ["S", 0.672, 0.0142, 0.1064], ["O", 0.8899, 0.6685, 0.4924], ["Si", 0.6374, 0.8712, 0.6158], ["O", 0.1397, 0.2007, 0.8657], ["O", 0.9766, 0.2495, 0.8011], ["O", 0.9503, 0.7877, 0.7514], ["O", 0.785, 0.3147, 0.2446], ["Si", 0.6704, 0.313, 0.4595], ["O", 0.066, 0.3675, 0.7137], ["Si", 0.3739, 0.6937, 0.6755], ["O", 0.1729, 0.775, 0.8019], ["Si", 0.0941, 0.0568, 0.5327], ["Si", 0.2399, 0.9368, 0.7839], ["O", 0.0412, 0.6653, 0.5789], ["O", 0.0612, 0.038, 0.4708], ["Si", 0.2119, 0.4608, 0.2847], ["O", 0.3748, 0.2391, 0.1977], ["O", 0.5745, 0.212, 0.4136], ["O", 0.6763, 0.4088, 0.7378], ["O", 0.8004, 0.8156, 0.8246], ["O", 0.3239, 0.41, 0.6146], ["Si", 0.4166, 0.982, 0.7227], ["O", 0.2427, 0.3773, 0.2324], ["O", 0.6602, 0.7856, 0.3332], ["O", 0.5061, 0.7335, 0.6379], ["Mg", 0.3468, 0.4864, 0.7743], ["Si", 0.5761, 0.6951, 0.5323], ["Si", 0.6414, 0.3245, 0.5675], ["O", 0.8285, 0.3522, 0.4443], ["O", 0.4213, 0.6687, 0.5193], ["O", 0.255, 0.9588, 0.7218], ["O", 0.4083, 0.8409, 0.7034], ["O", 0.7742, 0.4797, 0.5614], ["O", 0.3705, 0.7343, 0.8413], ["Si", 0.4124, 0.1469, 0.3999], ["O", 0.9739, 0.4538, 0.6371], ["Si", 0.0275, 0.3931, 0.7702], ["O", 0.8675, 0.0502, 0.871], ["O", 0.3248, 0.098, 0.4517], ["O", 0.7612, 0.892, 0.2386], ["O", 0.2854, 0.7405, 0.3843], ["O", 0.6337, 0.9371, 0.8119], ["O", 0.5652, 0.5793, 0.5714], ["O", 0.1809, 0.6411, 0.4786], ["Si", 0.0866, 0.6192, 0.6319], ["Si", 0.2463, 0.2405, 0.3407], ["O", 0.4634, 0.5153, 0.8384], ["Mg", 0.5134, 0.1548, 0.847], ["O", 0.5806, 0.9442, 0.294], ["Si", 0.2039, 0.6621, 0.83], ["Si", 0.7163, 0.9291, 0.2905], ["O", 0.0066, 0.7993, 0.2344], ["O", 0.0086, 0.8897, 0.6569], ["Mg", 0.4493, 0.7695, 0.3234], ["Si", 0.6735, 0.5316, 0.7053], ["O", 0.9314, 0.2081, 0.4021], ["Si", 0.8062, 0.7065, 0.786], ["O", 0.6127, 0.8252, 0.8901], ["Si", 0.987, 0.73, 0.2924], ["O", 0.6569, 0.8502, 0.556], ["O", 0.6552, 0.6871, 0.4821], ["O", 0.498, 0.3248, 0.5804], ["O", 0.8905, 0.7817, 0.319], ["O", 0.2439, 0.3847, 0.3311], ["Si", 0.7654, 0.4221, 0.7903], ["O", 0.2575, 0.1827, 0.2857], ["O", 0.1076, 0.6086, 0.8802], ["O", 0.133, 0.8522, 0.4226], ["Si", 0.2584, 0.1989, 0.8271], ["O", 0.1344, 0.7974, 0.3227], ["Si", 0.9782, 0.3218, 0.6616], ["O", 0.8208, 0.1993, 0.6758], ["O", 0.8191, 0.6236, 0.6743], ["Si", 0.7901, 0.7851, 0.3639], ["O", 0.1671, 0.9551, 0.5276], ["O", 0.1892, 0.0268, 0.8147], ["O", 0.051, 0.2712, 0.6191], ["Si", 0.6648, 0.1438, 0.6541], ["O", 0.4183, 0.0057, 0.7859], ["O", 0.3152, 0.6215, 0.2833], ["Si", 0.2345, 0.2095, 0.2278], ["O", 0.3591, 0.5825, 0.7148], ["O", 0.779, 0.8934, 0.6428], ["O", 0.8487, 0.7414, 0.5804], ["O", 0.6266, 0.2408, 0.5146], ["O", 0.0786, 0.7024, 0.6813], ["O", 0.9949, 0.3257, 0.8926], ["O", 0.4879, 0.9921, 0.8856], ["O", 0.5479, 0.4719, 0.6652], ["O", 0.2821, 0.5186, 0.4401], ["Si", 0.9694, 0.7553, 0.6929], ["O", 0.0475, 0.4102, 0.2786], ["Si", 0.7449, 0.6189, 0.4606], ["O", 0.9247, 0.565, 0.2846], ["O", 0.6525, 0.4498, 0.4606], ["Si", 0.1684, 0.9739, 0.4655], ["Si", 0.9972, 0.204, 0.857], ["O", 0.2452, 0.648, 0.6336], ["Si", 0.9011, 0.8813, 0.614], ["O", 0.6933, 0.2957, 0.8274], ["Si", 0.9103, 0.3424, 0.3956], ["O", 0.1725, 0.5215, 0.7963], ["O", 0.8629, 0.9291, 0.3966], ["O", 0.1946, 0.2187, 0.5468], ["Mg", 0.9282, 0.929, 0.2091], ["O", 0.1014, 0.1271, 0.3661], ["O", 0.6151, 0.0026, 0.6223], ["O", 0.6743, 0.2577, 0.6149], ["O", 0.8346, 0.3363, 0.3424], ["O", 0.403, 0.2472, 0.8569], ["Si", 0.7393, 0.9092, 0.8478], ["O", 0.9699, 0.0052, 0.5725], ["Si", 0.2246, 0.8512, 0.3741], ["Si", 0.2671, 0.5631, 0.5002], ["O", 0.6722, 0.6428, 0.7466], ["Si", 0.1975, 0.5974, 0.4206], ["O", 0.3578, 0.0055, 0.3651], ["O", 0.766, 0.6598, 0.4008], ["O", 0.0574, 0.492, 0.3908], ["O", 0.3804, 0.2594, 0.372], ["O", 0.0917, 0.1051, 0.2033], ["Si", 0.1836, 0.3346, 0.5814], ["Si", 0.4843, 0.4481, 0.6091], ["O", 0.8027, 0.5758, 0.8149], ["Si", 0.5116, 0.8783, 0.8583], ["O", 0.2731, 0.2903, 0.7787], ["Si", 0.9376, 0.0841, 0.3713], ["O", 0.1765, 0.442, 0.5401], ["O", 0.8594, 0.0611, 0.317], ["O", 0.5481, 0.115, 0.697], ["Si", 0.8954, 0.6399, 0.5539], ["Si", 0.8986, 0.4057, 0.2878], ["O", 0.9166, 0.4466, 0.7693], ["H", 0.0382, 0.7601, 0.2081], ["H", 0.7296, 0.2152, 0.2515], ["H", 0.4573, 0.2661, 0.2178], ["H", 0.2413, 0.417, 0.1996], ["H", 0.4615, 0.4276, 0.85], ["H", 0.0587, 0.5071, 0.8854], ["H", 0.0113, 0.3207, 0.928], ["H", 0.5112, 0.5904, 0.8624]]}, "structure_after_r2scan": {"lattice_angstrom": [[11.0, 0.0, 0.0], [-5.5, 9.526, 0.0], [0.0, 0.0, 26.399]], "sites_fractional": [["Mo", 0.1788, 0.688, 0.0485], ["S", 0.8447, 0.3558, 0.9888], ["S", 0.8446, 0.3535, 0.1073], ["Mo", 0.346, 0.0204, 0.0469], ["S", 0.0117, 0.6878, 0.9893], ["S", 0.0127, 0.6879, 0.1079], ["Mo", 0.1787, 0.1869, 0.048], ["S", 0.8444, 0.8534, 0.99], ["S", 0.8476, 0.8553, 0.1085], ["Mo", 0.345, 0.5211, 0.0481], ["S", 0.0106, 0.1845, 0.9901], ["S", 0.0119, 0.1892, 0.1069], ["Mo", 0.512, 0.854, 0.0479], ["S", 0.1795, 0.5222, 0.9893], ["S", 0.1781, 0.5203, 0.1076], ["Mo", 0.5115, 0.354, 0.048], ["S", 0.1781, 0.0203, 0.9881], ["S", 0.1819, 0.0211, 0.1064], ["Mo", 0.6779, 0.6866, 0.0493], ["S", 0.3449, 0.3541, 0.9884], ["S", 0.344, 0.3554, 0.1063], ["Mo", 0.844, 0.0207, 0.0489], ["S", 0.5123, 0.686, 0.9895], ["S", 0.5106, 0.6875, 0.1077], ["Mo", 0.6789, 0.1874, 0.0475], ["S", 0.3446, 0.8522, 0.9883], ["S", 0.3461, 0.8553, 0.107], ["Mo", 0.8447, 0.5211, 0.0487], ["S", 0.5127, 0.1885, 0.988], ["S", 0.5125, 0.1866, 0.1062], ["Mo", 0.0134, 0.8547, 0.0484], ["S", 0.6785, 0.5218, 0.9893], ["S", 0.677, 0.5188, 0.108], ["Mo", 0.0111, 0.3544, 0.048], ["S", 0.679, 0.0206, 0.9886], ["S", 0.6771, 0.0211, 0.1074], ["O", 0.8885, 0.6657, 0.492], ["Si", 0.6355, 0.8689, 0.6157], ["O", 0.1386, 0.1986, 0.866], ["O", 0.9754, 0.2492, 0.8011], ["O", 0.9486, 0.7872, 0.7508], ["O", 0.7834, 0.3167, 0.2437], ["Si", 0.6684, 0.3103, 0.4594], ["O", 0.0665, 0.3673, 0.7137], ["Si", 0.3723, 0.6925, 0.6755], ["O", 0.1719, 0.7743, 0.8009], ["Si", 0.0897, 0.0535, 0.5327], ["Si", 0.2398, 0.9367, 0.7836], ["O", 0.0398, 0.6629, 0.5789], ["O", 0.0575, 0.0349, 0.4707], ["Si", 0.2084, 0.4551, 0.2843], ["O", 0.3686, 0.2294, 0.197], ["O", 0.5708, 0.209, 0.4139], ["O", 0.6762, 0.408, 0.7368], ["O", 0.7985, 0.815, 0.8239], ["O", 0.3229, 0.4088, 0.6132], ["Si", 0.4159, 0.9812, 0.7227], ["O", 0.241, 0.3717, 0.2326], ["O", 0.6578, 0.7819, 0.3329], ["O", 0.5028, 0.7314, 0.637], ["Mg", 0.3481, 0.4876, 0.775], ["Si", 0.5744, 0.6927, 0.5322], ["Si", 0.6404, 0.3221, 0.5674], ["O", 0.8261, 0.3489, 0.4436], ["O", 0.4192, 0.6652, 0.5191], ["O", 0.2551, 0.9592, 0.7214], ["O", 0.4073, 0.8405, 0.7028], ["O", 0.7725, 0.4775, 0.5609], ["O", 0.3693, 0.734, 0.8414], ["Si", 0.4086, 0.1442, 0.4004], ["O", 0.9721, 0.4516, 0.6372], ["Si", 0.0271, 0.3929, 0.7701], ["O", 0.866, 0.0504, 0.8704], ["O", 0.3209, 0.0938, 0.4521], ["O", 0.7588, 0.8878, 0.2384], ["O", 0.2824, 0.7386, 0.3844], ["O", 0.6318, 0.9364, 0.8112], ["O", 0.5651, 0.5767, 0.5708], ["O", 0.1786, 0.6387, 0.4786], ["Si", 0.0849, 0.617, 0.6321], ["Si", 0.2414, 0.234, 0.3406], ["O", 0.4665, 0.5204, 0.8388], ["Mg", 0.5139, 0.1548, 0.8479], ["O", 0.5782, 0.9408, 0.2936], ["Si", 0.203, 0.6624, 0.8297], ["Si", 0.7138, 0.9254, 0.2901], ["O", 0.0037, 0.7959, 0.2342], ["O", 0.0082, 0.8879, 0.656], ["Mg", 0.4483, 0.7662, 0.3231], ["Si", 0.6724, 0.5307, 0.7047], ["O", 0.9328, 0.207, 0.4014], ["Si", 0.8044, 0.7057, 0.7854], ["O", 0.6124, 0.8256, 0.8896], ["Si", 0.9851, 0.7285, 0.2924], ["O", 0.6549, 0.8481, 0.5557], ["O", 0.6533, 0.6851, 0.4817], ["O", 0.4965, 0.322, 0.5798], ["O", 0.89, 0.7813, 0.3194], ["O", 0.2338, 0.3754, 0.3311], ["Si", 0.7648, 0.4217, 0.7895], ["O", 0.2568, 0.1779, 0.286], ["O", 0.106, 0.6101, 0.8798], ["O", 0.1292, 0.8491, 0.4224], ["Si", 0.2589, 0.1983, 0.8279], ["O", 0.1331, 0.7959, 0.3222], ["Si", 0.9777, 0.3204, 0.6619], ["O", 0.8204, 0.1978, 0.6763], ["O", 0.8176, 0.6233, 0.6734], ["Si", 0.7875, 0.7822, 0.3639], ["O", 0.1623, 0.9513, 0.5276], ["O", 0.1886, 0.0263, 0.8142], ["O", 0.0496, 0.2695, 0.6191], ["Si", 0.6647, 0.1425, 0.6543], ["O", 0.4176, 0.004, 0.7858], ["O", 0.3148, 0.6154, 0.284], ["Si", 0.2314, 0.2029, 0.2281], ["O", 0.3589, 0.5827, 0.7152], ["O", 0.7757, 0.8879, 0.6429], ["O", 0.8473, 0.7396, 0.5796], ["O", 0.6261, 0.2383, 0.5145], ["O", 0.0766, 0.7001, 0.6815], ["O", 0.9991, 0.3263, 0.8932], ["O", 0.488, 0.9916, 0.8858], ["O", 0.5465, 0.4697, 0.6646], ["O", 0.2802, 0.517, 0.4397], ["Si", 0.9679, 0.754, 0.6925], ["O", 0.0455, 0.4091, 0.2772], ["Si", 0.7429, 0.6164, 0.4606], ["O", 0.9219, 0.5629, 0.2859], ["O", 0.6504, 0.4471, 0.4605], ["Si", 0.164, 0.9701, 0.4656], ["Si", 0.9972, 0.2036, 0.8569], ["O", 0.2432, 0.6453, 0.6336], ["Si", 0.8988, 0.8783, 0.6137], ["O", 0.6924, 0.2953, 0.8266], ["Si", 0.9091, 0.3399, 0.3951], ["O", 0.1718, 0.5211, 0.7964], ["O", 0.8571, 0.9255, 0.3971], ["O", 0.1912, 0.2156, 0.5463], ["Mg", 0.9232, 0.9221, 0.2069], ["O", 0.0968, 0.1175, 0.3655], ["O", 0.6164, 0.0022, 0.622], ["O", 0.6742, 0.256, 0.6148], ["O", 0.8334, 0.332, 0.3417], ["O", 0.4012, 0.2436, 0.8585], ["Si", 0.7382, 0.9093, 0.8471], ["O", 0.9655, 0.003, 0.5723], ["Si", 0.2217, 0.8493, 0.374], ["Si", 0.2649, 0.5604, 0.5001], ["O", 0.6707, 0.6415, 0.7459], ["Si", 0.1952, 0.5955, 0.4206], ["O", 0.355, 0.0036, 0.3652], ["O", 0.7641, 0.6566, 0.4007], ["O", 0.0551, 0.4906, 0.3905], ["O", 0.3757, 0.2567, 0.3729], ["O", 0.0865, 0.0996, 0.2048], ["Si", 0.1812, 0.3319, 0.581], ["Si", 0.4831, 0.4456, 0.6086], ["O", 0.8015, 0.5751, 0.8142], ["Si", 0.511, 0.878, 0.8581], ["O", 0.2748, 0.2917, 0.7799], ["Si", 0.9345, 0.0797, 0.3712], ["O", 0.1727, 0.4382, 0.5393], ["O", 0.8558, 0.0571, 0.3171], ["O", 0.5475, 0.114, 0.6968], ["Si", 0.8942, 0.6375, 0.5537], ["Si", 0.8967, 0.4039, 0.2873], ["O", 0.9163, 0.4463, 0.7686], ["H", 0.0398, 0.7599, 0.2083], ["H", 0.7296, 0.2162, 0.2477], ["H", 0.4534, 0.2547, 0.2154], ["H", 0.2448, 0.4132, 0.1996], ["H", 0.4645, 0.4341, 0.8512], ["H", 0.0559, 0.5088, 0.8851], ["H", 0.0444, 0.336, 0.9253], ["H", 0.5076, 0.5941, 0.8639]]}, "definitions": "The barrier for holes is the channel's valence edge less the insulator's, and that for electrons is the insulator's conduction edge less the channel's. By our own rule, the glass's valence edge passes over one filled level for every 20 anions, which in oxides usually puts it 0.2 to 0.7 eV under the highest, and with nitrogen can put it further. Its conduction edge passes over up to as many empty levels that are spread over fewer than ten atoms.", "run_times": ["r²SCAN and HSE06 on the channel in our DFT code, 2 runs (3 to 12 atoms): 8 to 30 s each on 16 vCPUs (AMD EPYC, Intel Xeon).", "melt, quench and vibrations of the glass with PET-MAD, 6 runs (116 atoms): 1,085 to 1,237 s each on 4 vCPUs (Intel Xeon).", "r²SCAN relaxation of the glass in our DFT code, 6 runs (116 atoms): 180 to 485 s each on 16 vCPUs (AMD EPYC, Intel Xeon).", "levels of the glass in our DFT code, once with HSE06 and twice with dielectric-dependent PBE0, 6 runs (116 atoms): 208 to 313 s each on 16 vCPUs (AMD EPYC).", "melt and quench of the film with PET-MAD, 16 runs (140 atoms): 2,086 to 3,187 s each on 4 vCPUs (AMD EPYC).", "relaxation of the sheet on the film with PET-MAD and D3, 16 runs (176 atoms): 376 to 740 s each on 4 vCPUs (AMD EPYC).", "r²SCAN+rVV10 relaxation of the stack in our DFT code, 16 runs (176 atoms): 54 to 127 s each on 16 vCPUs (AMD EPYC, Intel Xeon)."]}